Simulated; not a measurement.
{"formula": "MnPd8Bi2", "space_group": "Immm", "property": "altermagnetism and spin splitting", "method": {"name": "r²SCAN", "program": "dft", "known_error": "Its classing of a given order agreed with a second analysis for all 137 antiferromagnets in our tests, so it is as sure as the calculated order and structure."}, "notes": ["The values leave out spin–orbit coupling.", "The remaining notes are on the crystal's structure and ground state.", "r²SCAN can give a metal moments that are too large, or that the real one lacks, and can choose the wrong order."], "structure": {"cell": {"a": 4.005, "b": 7.852, "c": 12.096}, "sites": [["Mn", "2a", 0, 0, 0], ["Pd", "4h", 0, 0.2547, 0.5], ["Pd", "4j", 0.5, 0, 0.1607], ["Pd", "8l", 0, 0.2495, 0.1624], ["Bi", "4i", 0, 0, 0.34]], "relaxed_in": "r²SCAN", "starting_structure": "a calculated one from the Alexandria database"}, "values": {"is_altermagnet": false, "largest_spin_moment_within_a_sphere_μB": 4.26}, "ground_state": {"method": "r²SCAN", "program": "dft", "energy_above_hull_meV_per_atom": 15, "magnetic_order": "antiferromagnetic"}, "notes_on_the_results": {"notes": ["In the calculated order, spins are parallel out to 4.00 Å, and opposed in all of the Mn–Mn pairs at 7.48 Å and in none at 7.85 Å. The real crystal's pattern can be another.", "It isn't an altermagnet, since a translation takes one spin's atoms to the other's, which makes the two spins' bands the same at every k-point. None of the orders that were searched is one."]}}